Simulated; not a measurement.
{"material": "amorphous Si₆₉Ca₂₆Y₅ oxynitride with 64% N", "family": "silicate glasses and oxynitrides", "design": {"base": "Si", "second": "Ca", "second_percent": 26, "third": "Y", "third_percent": 5, "fourth": null, "fourth_percent": 0, "nitrogen": 64}, "nominal_atomic_percent": {"Ca": 11.31, "N": 36.16, "O": 20.34, "Si": 30.01, "Y": 2.17}, "method": "One cell of this glass, which learned potentials quenched from the melt and DFT then relaxed. One cell's values scatter about the glass's. Springs kept the hot anions from pairing. So fast a quench leaves more disorder than a real glass has, and the composition may really crystallise or unmix. VASP then calculated the cells in r²SCAN+rVV10 at one k-point, without spin. A cell counts as relaxed if no force is over 0.15 eV/Å. A learned potential proposes how the ions follow a strain or a field, and directions in which it slides are pinned. That can leave one cell's modulus a fifth too high. The moduli are Voigt's averages, an upper bound. Neighbours are counted within 1.32 times the cation's usual distance to its three nearest anions, and their means are over the cations. The mean bond length averages each kind of bond's median. The formation energy is from the elements' crystals and molecules, whose runs had their own cutoff and k-meshes, with no correction. The electrons' responses are plain r²SCAN's. The spectrum is of independent electrons on a finer mesh, with the empty bands raised by HSE06's shift. Tauc's line is fitted where α is 30,000 to 200,000 per cm, and no gap is given where it ends well below the cells' lowest transitions. The index is at 633 nm, from ε∞ in a finite field, with that spectrum's dispersion.", "check_against_measurements": {"summary": "Against measurements on dense films and bulk glasses of oxides and oxynitrides, this method's mean error, and its root-mean-square error in a change, were: density 1% low and 5% (45 cases); Young's modulus 18% low and 21% (29 cases); index 1% high and 3% (34 cases); dielectric constant κ 3% low and 37% (76 cases); Tauc gap 13% low and 23% (31 cases, and 1 with no value). Over amorphous materials of all sorts, they were 1% high and 2% for 50 bond lengths, and 1% high and 13% for 53 coordination numbers. No formation energy or thermal conductivity was compared.", "properties": {"density": {"bar": "met", "least_change_taken_as_resolved": "12%"}, "Young's modulus": {"bar": "missed, with an error in a change of 21% (23% among films), against a bar of 11% and 64% for predicting no change", "least_change_taken_as_resolved": "26%"}, "refractive index": {"bar": "missed, with an error in a change of 4.1% among films, against a bar of 3.5% and 19% for predicting no change", "least_change_taken_as_resolved": "7%"}, "dielectric constant κ": {"bar": "missed, with an error in a change of 37% (45% among films), against a bar of 15% and 90% for predicting no change", "least_change_taken_as_resolved": "45%"}, "Tauc gap": {"bar": "missed, with an error in a change of 23%, against a bar of 9% and 39% for predicting no change", "least_change_taken_as_resolved": "26%"}, "mean bond length": {"bar": "missed, with an error in a change of 2.7% among films, against a bar of 2% and 22% for predicting no change", "least_change_taken_as_resolved": "4%"}, "mean coordination number": {"bar": "missed, with an error in a change of 13% (15% among films), against a bar of 10% and 69% for predicting no change", "least_change_taken_as_resolved": "17%"}}}, "atoms_in_the_cell": {"Ca": 11, "N": 36, "O": 20, "Si": 30, "Y": 2}, "density_g_per_cm3": 3.041, "youngs_modulus_gpa": 128.311, "mean_coordination": 4.535, "mean_bond_length_angstrom": 1.99, "formation_energy_ev_per_atom": -1.923, "static_dielectric_constant": 10.098, "refractive_index": 1.9, "tauc_gap_ev": 4.863, "bulk_modulus_gpa": 71.349, "shear_modulus_gpa": 53.451, "electronic_dielectric_constant": 3.513, "hse06_gap_between_levels_at_gamma_ev": 4.63, "failures": [], "structure_from_the_learned_potential": {"cubic_cell_side_angstrom": 10.776, "positions_angstrom": {"Ca": [[1.659, 0.597, 4.271], [8.187, 4.798, 2.062], [6.448, 6.523, 8.898], [4.57, 10.482, 2.773], [10.373, 6.963, 4.504], [10.323, 3.422, 4.912], [3.606, 3.623, 9.533], [8.717, 1.719, 9.905], [7.847, 0.671, 5.415], [9.465, 8.269, 1.101], [3.741, 9.597, 7.697]], "N": [[10.004, 3.667, 9.662], [8.626, 8.555, 7.927], [1.53, 2.265, 9.056], [7.676, 2.002, 3.547], [1.161, 5.215, 4.377], [8.187, 4.503, 4.614], [9.276, 5.772, 8.456], [0.784, 8.948, 3.864], [8.524, 10.031, 10.359], [5.814, 4.234, 3.282], [0.951, 9.312, 1.035], [7.559, 2.625, 0.823], [10.254, 5.877, 0.582], [2.118, 0.962, 1.92], [5.029, 3.747, 0.483], [10.111, 10.776, 5.35], [6.402, 6.677, 4.534], [3.161, 3.57, 2.811], [6.472, 2.746, 8.81], [0.113, 1.153, 0.023], [6.378, 2.679, 5.872], [10.38, 0.169, 8.307], [7.497, 0.061, 7.858], [8.827, 8.697, 3.722], [8.464, 6.945, 5.943], [1.468, 1.374, 6.481], [1.257, 3.619, 0.863], [3.104, 7.766, 10.614], [2.207, 6.064, 1.829], [5.046, 6.635, 1.933], [0.214, 7.13, 6.813], [3.287, 8.582, 2.48], [2.708, 7.36, 7.846], [2.3, 10.346, 9.535], [7.553, 5.024, 10.421], [0.441, 4.016, 7.078]], "O": [[1.928, 5.489, 9.893], [0.66, 8.275, 9.332], [6.944, 9.305, 5.636], [3.838, 0.383, 4.725], [4.826, 0.828, 7.681], [6.264, 8.766, 3.131], [5.818, 8.526, 7.922], [1.384, 9.536, 6.931], [7.743, 6.994, 1.781], [6.739, 5.07, 6.973], [4.403, 5.717, 9.116], [6.208, 8.7, 0.463], [5.305, 1.837, 2.317], [2.989, 3.554, 7.12], [6.979, 0.063, 1.665], [0.702, 2.551, 3.383], [5.973, 0.319, 10.052], [8.664, 3.252, 7.316], [10.219, 0.042, 2.548], [3.751, 5.812, 4.191]], "Si": [[1.139, 5.362, 0.622], [8.935, 10.03, 8.723], [2.45, 5.139, 3.34], [1.182, 8.1, 7.747], [0.534, 2.806, 10.366], [3.473, 7.243, 1.48], [7.114, 9.178, 7.275], [0.35, 0.075, 6.698], [1.814, 2.626, 2.23], [6.961, 10.143, 0.186], [9.226, 5.222, 10.137], [6.989, 1.662, 2.068], [1.541, 2.762, 7.4], [5.268, 5.88, 3.519], [1.01, 0.605, 9.357], [7.004, 3.448, 7.259], [6.588, 3.618, 10.606], [10.058, 9.812, 3.923], [0.648, 0.277, 1.417], [4.764, 3.396, 2.113], [7.315, 8.234, 4.379], [9.38, 7.096, 7.328], [6.346, 7.754, 1.813], [3.089, 6.607, 9.324], [6.98, 3.32, 4.335], [6.152, 0.995, 8.57], [9.856, 4.198, 8.005], [7.455, 5.723, 5.532], [1.689, 8.829, 2.524], [1.839, 8.958, 10.341]], "Y": [[4.181, 1.985, 5.929], [2.001, 5.576, 6.378]]}}, "structure_relaxed_by_dft": {"cubic_cell_side_angstrom": 10.767, "positions_angstrom": {"Ca": [[1.676, 0.55, 4.272], [8.152, 4.811, 2.057], [6.42, 6.543, 8.907], [4.579, 10.467, 2.771], [10.331, 6.953, 4.502], [10.296, 3.399, 4.885], [3.625, 3.616, 9.518], [8.696, 1.725, 9.878], [7.863, 0.684, 5.43], [9.474, 8.276, 1.142], [3.72, 9.593, 7.561]], "N": [[9.996, 3.671, 9.656], [8.614, 8.553, 7.936], [1.535, 2.279, 9.044], [7.693, 2.018, 3.563], [1.125, 5.202, 4.359], [8.171, 4.517, 4.636], [9.262, 5.759, 8.433], [0.765, 8.917, 3.832], [8.536, 10.023, 10.37], [5.805, 4.236, 3.297], [0.971, 9.303, 1.012], [7.565, 2.63, 0.831], [10.246, 5.887, 0.578], [2.122, 0.953, 1.918], [5.023, 3.741, 0.495], [10.126, 0.021, 5.323], [6.363, 6.681, 4.55], [3.158, 3.572, 2.809], [6.452, 2.749, 8.816], [0.121, 1.149, 0.011], [6.374, 2.673, 5.882], [10.378, 0.178, 8.29], [7.49, 0.071, 7.868], [8.802, 8.702, 3.727], [8.406, 6.983, 5.942], [1.515, 1.343, 6.488], [1.24, 3.616, 0.878], [3.116, 7.753, 10.593], [2.195, 6.072, 1.826], [5.044, 6.623, 1.938], [0.197, 7.107, 6.782], [3.291, 8.58, 2.472], [2.706, 7.346, 7.825], [2.312, 10.331, 9.488], [7.54, 5.028, 10.417], [0.437, 3.995, 7.052]], "O": [[1.94, 5.469, 9.883], [0.667, 8.261, 9.303], [6.927, 9.332, 5.642], [3.857, 0.326, 4.76], [4.814, 0.826, 7.68], [6.248, 8.756, 3.142], [5.79, 8.53, 7.905], [1.368, 9.505, 6.89], [7.742, 7.0, 1.775], [6.726, 5.071, 6.991], [4.405, 5.698, 9.098], [6.192, 8.707, 0.472], [5.318, 1.839, 2.34], [2.998, 3.551, 7.09], [6.983, 0.064, 1.685], [0.742, 2.514, 3.419], [5.992, 0.341, 10.062], [8.649, 3.234, 7.322], [10.209, 0.034, 2.528], [3.723, 5.805, 4.192]], "Si": [[1.135, 5.361, 0.618], [8.944, 10.02, 8.731], [2.426, 5.135, 3.327], [1.176, 8.071, 7.718], [0.537, 2.804, 10.358], [3.477, 7.239, 1.472], [7.103, 9.183, 7.283], [0.357, 0.072, 6.688], [1.822, 2.614, 2.233], [6.968, 10.141, 0.202], [9.214, 5.228, 10.125], [7.005, 1.664, 2.084], [1.549, 2.753, 7.384], [5.247, 5.881, 3.528], [1.029, 0.612, 9.334], [6.988, 3.445, 7.271], [6.582, 3.618, 10.605], [10.043, 9.805, 3.907], [0.653, 0.267, 1.399], [4.761, 3.396, 2.123], [7.3, 8.226, 4.407], [9.358, 7.096, 7.32], [6.335, 7.752, 1.82], [3.091, 6.597, 9.306], [6.974, 3.326, 4.35], [6.141, 1.003, 8.572], [9.852, 4.184, 7.994], [7.423, 5.733, 5.545], [1.688, 8.784, 2.506], [1.859, 8.948, 10.307]], "Y": [[4.178, 1.976, 5.917], [2.02, 5.564, 6.344]]}}, "run_times": ["melt and quench on the learned potential PET-MAD-S 1.6 (with VASP's single points, to correct its pressure), 6 runs (99 to 103 atoms): 5,212 to 8,618 s each on 4 vCPUs (AMD EPYC).", "r²SCAN+rVV10 relaxation in VASP, 6 runs (99 to 103 atoms): 222 to 782 s each on 16 vCPUs (AMD EPYC, Intel Xeon).", "r²SCAN response to a field in VASP, 4 runs (99 to 101 atoms): 1,284 to 1,947 s each on 16 vCPUs (AMD EPYC).", "r²SCAN+rVV10 force constants in VASP, 4 runs (99 to 101 atoms): 500 to 549 s each on 16 vCPUs (AMD EPYC, Intel Xeon).", "r²SCAN+rVV10 elastic constants in VASP, 6 runs (99 to 103 atoms): 742 to 1,231 s each on 16 vCPUs (AMD EPYC, Intel Xeon).", "HSE06 levels in VASP, 4 runs (99 to 101 atoms): 105 to 295 s each on 16 vCPUs (AMD EPYC, Intel Xeon).", "r²SCAN optical spectrum in VASP, 4 runs (99 to 101 atoms): 428 to 712 s each on 16 vCPUs (AMD EPYC, Intel Xeon)."]}